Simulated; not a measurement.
{"formula": "Tl2Pt3SnS6", "space_group": "P-3m1", "property": "electric field gradients and quadrupole couplings", "method": {"name": "r²SCAN", "program": "dft", "known_error": "In our tests on 74 crystals, 83 quadrupole couplings of various elements lay typically 10% from the measured ones, and within 25% four times in five, though small ones can be far off."}, "notes": ["The gradients are for atoms at rest. Vzz is the tensor's principal value of largest size. A coupling is the size of eQVzz/h, for the isotope's tabulated quadrupole moment Q (Stone, IAEA, INDC(NDS)-0833, 2021).", "Spin–orbit coupling is left out, which can move the gradients at and beside Tl, Pt and Sn. In our tests it moved some heavy elements' by next to nothing, and Bi's in Bi₂Se₃ by over half.", "We haven't compared a gradient at Tl with measurement, so the known error doesn't cover it.", "The remaining notes are on the crystal's structure and ground state.", "The gap in r²SCAN is typically 20 to 30% too narrow, by our tests."], "values": {"sites": {"Tl": {"Vzz_1e21_V_per_m2": -18.5, "asymmetry": 0.0}, "Pt": {"Vzz_1e21_V_per_m2": null}, "Sn": {"Vzz_1e21_V_per_m2": 10.9, "asymmetry": 0.0}, "S": {"Vzz_1e21_V_per_m2": -7.5, "asymmetry": 0.45, "Vzz_axis": "at 69° to its shortest bond (to Pt)", "isotope": "33S", "quadrupole_coupling_size_MHz": 12.6, "highest_NQR_line_MHz": 6.5}}}, "structure": {"cell": {"a": 7.273, "c": 6.17}, "sites": [["Tl", "2d", "1/3", "2/3", 0.3702], ["Pt", "3e", 0.5, 0, 0], ["Sn", "1a", 0, 0, 0], ["S", "6i", 0.1803, 0.8197, 0.8029]], "relaxed_in": "r²SCAN", "starting_structure": "a calculated one, made by putting other elements into a structure from the Materials Project or the Crystallography Open Database and relaxing it with the learned potential PET-OMat"}, "ground_state": {"method": "r²SCAN", "program": "dft", "energy_above_hull_meV_per_atom": 0, "magnetic_order": "none"}, "notes_on_the_results": {"notes": ["In 10²¹ V/m², Vzz comes out as +18.4 (asymmetry 0.15) at Pt. That isn't given as a value, since it's what is left of large parts that cancel, on which our codes have disagreed.", "By Löwdin's projections, S's p orbital along the axis of Vzz holds 1.60 electrons, and the two across it 1.46 each on average. These counts move charge from anions to cations, so they compare only between sites with like neighbours, and to about 0.03 electron. In our tests an imbalance of under 0.2 electron followed the gradient poorly."]}, "run_times": {"this_property": ["r²SCAN single point with electric field gradients (12 atoms, 150 k-points): 8 s on 4 vCPUs (AMD EPYC).", "r²SCAN single point (12 atoms, 150 k-points): 11 s on 4 vCPUs (AMD EPYC).", "Together these used 76 vCPU-seconds."]}}